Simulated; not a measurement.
{"material": "amorphous SiO₂/largely crystalline HfO₂ with an oxide layer of 50% B and 50% La", "family": "dipole layers between amorphous silica and largely crystalline hafnia", "design": {"dopant": "B", "codopant": "La", "share": 50}, "added_cations_1e14_per_cm2": {"B": 3.63, "La": 3.63}, "method": "Learned potentials made this structure. NEP89 quenched the two films, and PET-MAD relaxed them, and then, with every mass set to 25 u, melted the middle of the stack at 5000 K, held it at 3200 K for 4.5 ps, cooled it to 1400 K in 9 ps and then to 100 K, and relaxed it. r²SCAN at 500 eV (PAW, Γ point, dipole correction) then relaxed it for up to 12 steps, towards 0.12 eV/Å. Atoms tagged 0 stayed where the potentials put them, and those tagged 2 moved as one body. The undoped stacks' and crystalline oxides' values were calculated beforehand in the DFT code, with the same PAW files. A threshold shift is the vacuum step of a blank, which is the same stack with a layer of HfO₂, less this stack's.", "check_against_measurements": "This method missed its check: for six elements, differences between mean shifts were 0.32 V off, where 0.25 was allowed and predicting no change gives 0.44. That supports a large change's direction, and not its size. The other quantities are unchecked.", "limits": "There is no silicon channel, gate metal or fixed charge, and the layer was put at the interface by hand. The potentials have no explicit long-range electrostatics. PET-MAD's energies favour large dipoles more than r²SCAN's do, so it probably exaggerates differences between layers. The slab's free faces can set its gap. The melt's height is fixed by an assumed volume for each oxide, which the added thickness mostly repeats.", "note": "This is one small glass. Its step scatters from glass to glass by 0.6 to 1.2 V, depending on the layer, so only the mean of many is a prediction. A state's shares are as the DFT code divides it among the atoms, and another division would give other shares.", "zero_of_the_shifts": "The blank only adds HfO₂ to HfO₂, which should shift nothing, yet its vacuum step lies 0.26 ± 0.05 V from that of the stack with no layer, for an unknown cause. So the zero of these shifts is unsure by about that much, and those from the blank were mostly more negative than the measured ones.", "threshold_shift_of_all_cells_V": {"mean": -0.439, "standard_error": 0.071, "cells": 127, "mean_from_the_stack_with_no_layer": -0.179}, "r2SCAN": {"vacuum_step_hafnia_less_silica_eV": -1.164, "slab_gap_eV": 4.364, "highest_filled_state_shares": {"Si": 0.01, "O": 0.94, "Hf": 0.0, "B": 0.02, "La": 0.03}, "lowest_empty_state_shares": {"Si": 0.0, "O": 0.12, "Hf": 0.06, "B": 0.0, "La": 0.83}, "threshold_shift_V": -0.668, "largest_force_left_eV_per_angstrom": 0.485, "dopants": {"B": {"effective_coordination_number": 2.96, "oxygen_bond_angstrom": 1.375, "share_of_its_oxygens_on_Si": 0.45, "share_of_its_oxygens_on_Hf": 0.09}, "La": {"effective_coordination_number": 5.58, "oxygen_bond_angstrom": 2.456, "share_of_its_oxygens_on_Si": 0.56, "share_of_its_oxygens_on_Hf": 0.31}}, "Si_O_Si_bridges": 42, "oxygens_on_one_Si": 12, "O_O_bonds": 0}, "structure_from_the_learned_potentials": {"cell_angstrom": [10.5, 10.5, 29.0], "elements": "Si O O O O Si O Si O O O O O O O O Si O O O O Si Si O Si Si Si Si O O O O O O O O O Si O O O Si Si O O O Si O Si Si Si Si O O Si O O O O O O O Si Si O O Si Si O Si O O Hf O O O Hf O O Hf O Hf Hf Hf O O O Hf Hf Hf O O O O O O O O O O O Hf O Hf Hf O O O Hf Hf O Hf O Hf O O O O O Hf Hf O O O O O Hf O O O O Hf Hf O Hf O O O O O O O Hf Hf O B O O O La La O La La B O O O B O O O O B", "tags": "11111001100110100000000001110111011111111100100110011011011010110000000121211111112121121212121212212222112111111121222221222111221221112222122211111111111111111111", "positions_angstrom": [[1.546, 9.284, 11.134], [8.768, 1.436, 11.198], [8.495, 10.152, 12.943], [2.005, 7.858, 10.598], [4.072, 0.278, 10.225], [8.188, 0.898, 6.738], [1.486, 5.811, 5.09], [3.483, 0.661, 11.699], [0.416, 6.348, 11.996], [5.612, 6.841, 7.086], [10.018, 4.666, 8.349], [8.288, 3.465, 9.808], [9.612, 5.663, 14.083], [2.063, 1.444, 7.71], [8.679, 9.079, 10.362], [3.98, 1.221, 5.761], [5.26, 0.381, 6.332], [0.76, 6.857, 7.405], [5.217, 0.581, 7.932], [10.128, 4.132, 5.842], [8.543, 2.496, 7.065], [6.962, 6.324, 7.885], [1.515, 7.2, 5.999], [6.756, 0.891, 5.926], [4.861, 9.972, 9.04], [1.805, 6.309, 11.092], [9.536, 2.522, 10.258], [8.981, 1.215, 12.783], [9.312, 0.175, 5.764], [2.489, 1.967, 11.835], [8.444, 5.382, 11.498], [2.953, 5.793, 12.052], [3.102, 7.544, 6.212], [0.191, 9.149, 11.986], [6.113, 4.225, 11.39], [2.628, 9.861, 12.187], [6.234, 9.401, 9.677], [8.66, 0.834, 16.602], [1.417, 10.376, 9.956], [10.314, 1.722, 9.073], [6.742, 5.579, 9.31], [4.92, 0.481, 14.324], [1.259, 4.335, 5.803], [4.125, 8.691, 8.347], [1.567, 5.54, 9.696], [7.865, 5.227, 7.019], [2.407, 1.551, 6.079], [8.713, 7.635, 12.679], [9.403, 6.112, 12.543], [0.943, 5.465, 8.226], [9.067, 4.085, 7.098], [7.71, 9.159, 9.053], [8.188, 2.284, 13.707], [0.387, 9.993, 7.629], [9.091, 9.025, 11.912], [1.253, 3.618, 13.654], [1.448, 0.438, 5.383], [0.089, 1.394, 13.036], [4.69, 0.823, 12.743], [7.754, 7.709, 8.318], [0.192, 3.22, 11.192], [8.077, 10.421, 8.084], [7.36, 4.636, 10.499], [1.079, 2.591, 12.436], [0.643, 8.482, 5.446], [5.111, 9.277, 6.007], [0.287, 9.986, 6.006], [4.492, 8.036, 6.89], [2.027, 2.975, 5.346], [0.948, 0.635, 8.63], [1.867, 4.512, 7.306], [3.641, 0.799, 18.259], [8.434, 9.673, 22.372], [8.723, 6.185, 20.224], [4.553, 9.666, 23.858], [8.708, 2.633, 20.17], [10.21, 0.88, 19.798], [7.745, 10.006, 16.47], [8.761, 7.956, 18.305], [2.222, 6.288, 18.239], [6.205, 4.417, 18.154], [4.861, 7.873, 19.743], [0.6, 0.912, 23.469], [2.247, 9.614, 18.695], [7.319, 0.924, 22.089], [8.833, 4.462, 18.199], [9.999, 0.767, 15.676], [5.851, 0.919, 23.482], [7.44, 6.213, 18.334], [3.191, 6.157, 22.378], [1.025, 8.051, 18.163], [1.744, 9.659, 23.896], [7.636, 6.3, 16.377], [4.554, 6.161, 23.86], [3.42, 6.195, 20.162], [1.746, 6.157, 23.897], [5.962, 9.64, 20.059], [6.999, 6.173, 23.91], [1.749, 2.658, 23.896], [1.141, 0.767, 18.339], [4.604, 4.417, 21.894], [0.602, 7.91, 23.473], [4.6, 0.914, 21.897], [0.601, 4.41, 23.472], [2.395, 2.448, 18.385], [3.508, 7.915, 18.179], [4.557, 2.669, 23.851], [3.213, 4.394, 18.258], [7.39, 2.837, 18.508], [10.12, 7.884, 19.728], [8.183, 2.376, 16.548], [4.968, 0.948, 19.807], [0.718, 2.893, 19.476], [9.952, 4.444, 19.829], [9.846, 0.924, 21.885], [5.937, 2.768, 20.032], [9.851, 7.918, 21.889], [4.604, 7.909, 21.9], [9.804, 9.673, 23.843], [5.85, 4.419, 23.484], [8.437, 6.173, 22.378], [3.432, 2.595, 20.193], [7.322, 7.921, 22.092], [7.0, 2.67, 23.904], [6.996, 9.67, 23.902], [8.733, 9.703, 20.241], [4.764, 4.472, 19.72], [6.477, 0.982, 18.381], [2.073, 0.909, 22.081], [9.805, 6.167, 23.851], [3.495, 7.582, 14.575], [8.435, 2.674, 22.374], [3.19, 9.66, 22.379], [1.316, 5.678, 16.44], [7.426, 9.606, 18.616], [0.726, 5.99, 19.565], [9.848, 4.421, 21.888], [2.077, 7.908, 22.088], [7.321, 4.426, 22.094], [2.073, 4.409, 22.083], [0.759, 9.613, 20.139], [9.807, 2.669, 23.845], [5.852, 7.917, 23.487], [3.189, 2.661, 22.374], [1.958, 2.323, 16.298], [4.746, 8.039, 14.344], [1.738, 0.001, 15.53], [5.107, 9.387, 14.587], [3.717, 1.194, 15.15], [10.383, 3.81, 15.492], [7.776, 8.006, 15.149], [5.757, 7.208, 13.941], [4.946, 5.034, 13.09], [1.345, 7.131, 14.607], [0.38, 10.202, 15.464], [6.168, 3.512, 14.236], [5.953, 6.158, 19.906], [6.346, 1.159, 14.646], [6.847, 2.382, 14.222], [10.459, 8.951, 15.196], [9.024, 0.681, 18.206], [3.46, 9.61, 20.272], [6.253, 7.982, 18.167], [2.446, 1.206, 15.66]]}, "structure_after_r2SCAN": {"cell_angstrom": [10.5, 10.5, 29.0], "elements": "Si O O O O Si O Si O O O O O O O O Si O O O O Si Si O Si Si Si Si O O O O O O O O O Si O O O Si Si O O O Si O Si Si Si Si O O Si O O O O O O O Si Si O O Si Si O Si O O Hf O O O Hf O O Hf O Hf Hf Hf O O O Hf Hf Hf O O O O O O O O O O O Hf O Hf Hf O O O Hf Hf O Hf O Hf O O O O O Hf Hf O O O O O Hf O O O O Hf Hf O Hf O O O O O O O Hf Hf O B O O O La La O La La B O O O B O O O O B", "tags": "11111001100110100000000001110111011111111100100110011011011010110000000121211111112121121212121212212222112111111121222221222111221221112222122211111111111111111111", "positions_angstrom": [[1.583, 9.234, 11.103], [8.846, 1.394, 11.217], [8.565, 10.055, 12.904], [2.134, 7.814, 10.612], [4.027, 0.289, 10.172], [8.188, 0.898, 6.738], [1.486, 5.811, 5.09], [3.498, 0.624, 11.676], [0.502, 6.259, 11.919], [5.612, 6.841, 7.086], [10.018, 4.666, 8.349], [8.305, 3.364, 9.747], [9.511, 5.326, 13.791], [2.063, 1.444, 7.71], [8.68, 9.049, 10.345], [3.98, 1.221, 5.761], [5.26, 0.381, 6.332], [0.76, 6.857, 7.405], [5.217, 0.581, 7.932], [10.128, 4.132, 5.842], [8.543, 2.496, 7.065], [6.962, 6.324, 7.885], [1.515, 7.2, 5.999], [6.756, 0.891, 5.926], [4.861, 9.972, 9.04], [1.903, 6.262, 11.043], [9.572, 2.49, 10.27], [9.041, 1.104, 12.787], [9.312, 0.175, 5.764], [2.531, 1.948, 11.892], [8.587, 5.421, 11.154], [2.975, 5.646, 12.039], [3.102, 7.544, 6.212], [0.215, 9.071, 11.902], [6.29, 4.147, 11.426], [2.62, 9.852, 12.16], [6.233, 9.404, 9.677], [8.858, -0.152, 16.376], [1.427, 10.329, 9.926], [10.335, 1.722, 9.066], [6.686, 5.504, 9.255], [5.01, -0.021, 14.118], [1.259, 4.335, 5.803], [4.125, 8.691, 8.347], [1.651, 5.516, 9.651], [7.865, 5.227, 7.019], [2.407, 1.551, 6.079], [8.772, 7.508, 12.598], [9.457, 6.02, 12.338], [0.943, 5.465, 8.226], [9.067, 4.085, 7.098], [7.708, 9.161, 9.055], [8.158, 2.077, 13.748], [0.387, 9.993, 7.629], [9.122, 8.924, 11.884], [1.319, 3.669, 13.66], [1.448, 0.438, 5.383], [0.106, 1.448, 13.144], [4.785, 0.621, 12.63], [7.754, 7.709, 8.318], [0.227, 3.187, 11.21], [8.077, 10.421, 8.084], [7.411, 4.581, 10.393], [1.119, 2.606, 12.483], [0.643, 8.482, 5.446], [5.111, 9.277, 6.007], [0.287, 9.986, 6.006], [4.492, 8.036, 6.89], [2.027, 2.975, 5.346], [0.948, 0.635, 8.63], [1.867, 4.512, 7.306], [3.839, -0.223, 18.035], [8.637, 8.607, 22.146], [8.909, 5.124, 19.962], [4.756, 8.6, 23.632], [8.918, 1.569, 19.969], [10.423, -0.175, 19.577], [7.87, 9.06, 16.257], [8.992, 6.931, 18.012], [2.404, 5.251, 18.028], [6.456, 3.384, 17.955], [5.068, 6.794, 19.513], [0.802, -0.154, 23.243], [2.455, 8.574, 18.489], [7.522, -0.142, 21.863], [9.116, 3.35, 17.994], [10.134, -0.298, 15.413], [6.054, -0.147, 23.256], [7.68, 5.127, 18.186], [3.394, 5.091, 22.152], [1.231, 7.027, 18.006], [1.947, 8.593, 23.67], [8.233, 5.027, 16.222], [4.756, 5.095, 23.634], [3.639, 5.142, 19.964], [1.949, 5.09, 23.67], [6.158, 8.553, 19.794], [7.202, 5.107, 23.684], [1.952, 1.592, 23.67], [1.344, -0.298, 18.137], [4.806, 3.35, 21.668], [0.804, 6.844, 23.247], [4.802, -0.152, 21.671], [0.804, 3.343, 23.246], [2.567, 1.411, 18.136], [3.724, 6.859, 17.964], [4.759, 1.602, 23.625], [3.414, 3.359, 18.049], [7.602, 1.764, 18.344], [10.323, 6.862, 19.497], [8.368, 1.382, 16.383], [5.149, -0.096, 19.583], [0.945, 1.808, 19.334], [10.221, 3.369, 19.629], [10.049, -0.142, 21.659], [6.14, 1.725, 19.826], [10.054, 6.852, 21.663], [4.807, 6.843, 21.674], [10.007, 8.607, 23.617], [6.053, 3.353, 23.258], [8.64, 5.106, 22.152], [3.652, 1.55, 19.975], [7.524, 6.855, 21.866], [7.202, 1.604, 23.678], [7.199, 8.604, 23.675], [8.932, 8.627, 20.001], [4.952, 3.409, 19.499], [6.683, -0.066, 18.208], [2.276, -0.157, 21.855], [10.008, 5.101, 23.625], [3.836, 6.836, 14.405], [8.638, 1.607, 22.147], [3.392, 8.594, 22.153], [1.418, 4.799, 16.326], [7.624, 8.561, 18.38], [0.93, 4.948, 19.386], [10.051, 3.355, 21.662], [2.28, 6.842, 21.862], [7.524, 3.36, 21.868], [2.276, 3.343, 21.857], [0.966, 8.57, 19.947], [10.01, 1.603, 23.619], [6.055, 6.85, 23.261], [3.392, 1.595, 22.148], [1.983, 1.38, 16.191], [5.009, 7.491, 14.229], [1.908, -0.884, 15.217], [5.129, 8.875, 14.182], [3.788, 0.526, 15.006], [9.879, 3.461, 15.545], [8.24, 7.014, 15.127], [6.138, 6.722, 14.008], [5.05, 4.754, 13.142], [1.678, 6.044, 14.306], [0.586, 9.21, 15.184], [6.031, 3.037, 14.305], [6.17, 5.095, 19.715], [6.416, 0.662, 14.548], [6.798, 1.96, 14.227], [10.729, 7.938, 14.917], [9.235, -0.376, 17.975], [3.677, 8.563, 20.051], [6.514, 6.856, 17.9], [2.502, 0.358, 15.452]]}, "run_times": ["melt and quench of 2 cells with the learned potential PET-MAD, 64 runs (164 atoms): 2,577 to 6,967 s each on 4 vCPUs (AMD EPYC, Intel Xeon).", "r²SCAN relaxation, 128 runs (164 atoms): 108 to 1,309 s each on 16 vCPUs (AMD EPYC, Intel Xeon).", "HSE06 single point, 4 runs (164 atoms): 462 to 639 s each on 16 vCPUs (AMD EPYC)."]}